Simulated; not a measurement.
{"formula": "ScRuIrSn", "space_group": "F-43m", "property": "orbital make-up of the electronic states", "method": {"name": "r²SCAN, with Löwdin's projections of the states", "program": "our DFT code", "known_error": "In our tests on 61 crystals, our DFT code and VASP agreed within 0.05 eV on a centre and 1 point on a share nine times in ten, but another choice of orbitals often changes a share by 10 to 60% of itself, and typically moves a centre by 0.1 eV, or by 0.3 for an early metal's d and 0.7 for a metal's p."}, "notes": ["Our DFT code projects the states on free atoms' orbitals, made orthogonal by Löwdin's method, and our own script averages over energy, so counts and shares are approximate.", "A shell's centre is the mean energy of the middle 80% of its filled states, over all its element's atoms, and its marks are the means around their 10% and 90% points. Its count includes its share of the bonds, so a formally empty shell has one too.", "Energies are from the Fermi level, and states are counted down to −12 eV, or −17 for Sc 3d, Sn 5s and Sn 5p. A shell may have gaps between its marks, so its centre is a mean and needn't be a level. Weight in a distant band can pull a mark far out, and the centre too.", "Densities of states are of both spins, and are converged to about 5%, except beside narrow peaks and in dips. Those at the Fermi level are averaged over about 0.1 eV, so beside a steep edge they take in its tail.", "The rest of the states lies in shells that aren't named, such as most elements' outer s, or in no orbital, as between the atoms. Most metals' empty p shells aren't projected on, so their neighbours' counts and shares take in part of that weight.", "The d shell of Sc is wide enough to take in part of the neighbours' states, so its weight in the filled states and at the Fermi level can be too high.", "These states are calculated without spin–orbit coupling, which would split Ir 5d and Sn 5p."], "structure": {"cell": {"a": 6.385}, "sites": [["Sc", "4a", 0, 0, 0], ["Ru", "4c", 0.25, 0.25, 0.25], ["Ir", "4d", 0.75, 0.75, 0.75], ["Sn", "4b", 0.5, 0.5, 0.5]], "relaxed_in": "r²SCAN", "starting_structure": "a calculated one from the Open Quantum Materials Database"}, "values": {"filled_shells": {"Sc 3d": {"electrons_per_atom": 1.9, "centre_eV": -3.11, "lower_mark_eV": -6.3, "upper_mark_eV": -1.2}, "Ru 4d": {"electrons_per_atom": 7.6, "centre_eV": -2.62, "lower_mark_eV": -4.9, "upper_mark_eV": -1.5}, "Ir 5d": {"electrons_per_atom": 8.1, "centre_eV": -3.5, "lower_mark_eV": -5.3, "upper_mark_eV": -1.9}, "Sn 5s": {"electrons_per_atom": 1.3, "centre_eV": -9.24, "lower_mark_eV": -10.3, "upper_mark_eV": -4.3}, "Sn 5p": {"electrons_per_atom": 2.7, "centre_eV": -4.69, "lower_mark_eV": -6.5, "upper_mark_eV": -1.9}}, "states_at_the_fermi_level_per_eV_per_atom": 0.091, "mean_states_per_eV_per_atom_in_ranges_from_the_fermi_level": {"−1.5 to 0 eV": 0.29, "−0.3 to 0 eV": 0.037, "0 to 0.3 eV": 0.23, "0 to 1.5 eV": 0.64}, "shares_at_the_fermi_level_percent": {"Ru 4d": 50, "Ir 5d": 32, "Sc 3d": 9, "Sn 5p": 5, "the rest": 3}, "states_at_the_fermi_level_per_eV_per_atom_of_its_element": {"Sc 3d": 0.034, "Ru 4d": 0.18, "Ir 5d": 0.12, "Sn 5s": 0.0, "Sn 5p": 0.019}}, "ground_state": {"method": "r²SCAN", "program": "our DFT code", "energy_above_hull_meV_per_atom": 0, "magnetic_order": "none"}, "notes_on_the_results": {"notes": ["Within 1.5 eV of the Fermi level the density of states, per eV and atom and averaged over about 0.1 eV, is highest (1.29) at +0.45 eV. It stays above half of that from +0.33 to +0.78 eV. Within 1.5 eV of the Fermi level it is lowest (0.033) at −0.15 eV."]}, "run_times": {"this_property": ["Our DFT code, r²SCAN single point with density of states (4 atoms, 10×10×10 k-mesh, 18×18×18 k-mesh for the density of states): 23 s on 4 vCPUs (AMD EPYC)."]}}